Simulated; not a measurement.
{"formula": "Li15(NH)7(NH2)", "space_group": "Pc", "property": "electric field gradients and quadrupole couplings", "method": {"name": "r²SCAN", "program": "dft", "known_error": "In our tests on 74 crystals, 83 quadrupole couplings of various elements lay typically 10% from the measured ones, and within 25% four times in five, though small ones can be far off."}, "notes": ["The gradients are for atoms at rest. Vzz is the tensor's principal value of largest size. A coupling is the size of eQVzz/h, for the isotope's tabulated quadrupole moment Q (Stone, IAEA, INDC(NDS)-0833, 2021). A site's number counts its element's sites in the structure's order.", "Our tests had no ²H, and no ¹⁴N in a molecule. Where water or a CH₃, NH₃ or NH₄ group turns, a measured coupling is an average, and can be far smaller.", "The remaining notes are on the crystal's structure and ground state.", "The gap in r²SCAN is typically 20 to 30% too narrow, by our tests."], "caution": "Some of these results are doubtful; see the notes after them.", "values": {"sites": {"Li1": {"Vzz_1e21_V_per_m2": 0.47, "asymmetry": 0.23, "isotope": "7Li", "quadrupole_coupling_size_MHz": 0.456, "highest_NQR_line_MHz": 0.23}, "Li2": {"Vzz_1e21_V_per_m2": 0.104, "asymmetry": 0.6, "isotope": "7Li", "quadrupole_coupling_size_MHz": 0.1, "highest_NQR_line_MHz": 0.053}, "Li3": {"Vzz_1e21_V_per_m2": -0.112, "asymmetry": 0.89, "isotope": "7Li", "quadrupole_coupling_size_MHz": 0.109, "highest_NQR_line_MHz": 0.061}, "Li4": {"Vzz_1e21_V_per_m2": -0.31, "asymmetry": 0.91, "isotope": "7Li", "quadrupole_coupling_size_MHz": 0.303, "highest_NQR_line_MHz": 0.171}, "Li5": {"Vzz_1e21_V_per_m2": 0.25, "asymmetry": 0.51, "isotope": "7Li", "quadrupole_coupling_size_MHz": 0.241, "highest_NQR_line_MHz": 0.126}, "Li6": {"Vzz_1e21_V_per_m2": 0.22, "asymmetry": 0.15, "isotope": "7Li", "quadrupole_coupling_size_MHz": 0.21, "highest_NQR_line_MHz": 0.105}, "Li7": {"Vzz_1e21_V_per_m2": 0.33, "asymmetry": 0.25, "isotope": "7Li", "quadrupole_coupling_size_MHz": 0.321, "highest_NQR_line_MHz": 0.162}, "Li8": {"Vzz_1e21_V_per_m2": -0.163, "asymmetry": 0.85, "isotope": "7Li", "quadrupole_coupling_size_MHz": 0.158, "highest_NQR_line_MHz": 0.088}, "Li9": {"Vzz_1e21_V_per_m2": 0.113, "asymmetry": 0.81, "isotope": "7Li", "quadrupole_coupling_size_MHz": 0.109, "highest_NQR_line_MHz": 0.06}, "Li10": {"Vzz_1e21_V_per_m2": -0.12, "asymmetry": 0.74, "isotope": "7Li", "quadrupole_coupling_size_MHz": 0.116, "highest_NQR_line_MHz": 0.063}, "Li11": {"Vzz_1e21_V_per_m2": 0.078, "asymmetry": 0.4, "isotope": "7Li", "quadrupole_coupling_size_MHz": 0.075, "highest_NQR_line_MHz": 0.039}, "Li12": {"Vzz_1e21_V_per_m2": 0.39, "asymmetry": 0.27, "isotope": "7Li", "quadrupole_coupling_size_MHz": 0.376, "highest_NQR_line_MHz": 0.19}, "Li13": {"Vzz_1e21_V_per_m2": 0.127, "asymmetry": 0.56, "isotope": "7Li", "quadrupole_coupling_size_MHz": 0.123, "highest_NQR_line_MHz": 0.064}, "Li14": {"Vzz_1e21_V_per_m2": -0.045, "asymmetry": 0.56, "isotope": "7Li", "quadrupole_coupling_size_MHz": 0.044, "highest_NQR_line_MHz": 0.023}, "Li15": {"Vzz_1e21_V_per_m2": 0.27, "asymmetry": 0.44, "isotope": "7Li", "quadrupole_coupling_size_MHz": 0.262, "highest_NQR_line_MHz": 0.135}, "N1": {"Vzz_1e21_V_per_m2": 6.82, "asymmetry": 0.09, "Vzz_axis": "towards a neighbouring H", "isotope": "14N", "quadrupole_coupling_size_MHz": 3.37, "highest_NQR_line_MHz": 2.61}, "N2": {"Vzz_1e21_V_per_m2": 6.69, "asymmetry": 0.09, "Vzz_axis": "towards a neighbouring H", "isotope": "14N", "quadrupole_coupling_size_MHz": 3.31, "highest_NQR_line_MHz": 2.55}, "N3": {"Vzz_1e21_V_per_m2": 6.91, "asymmetry": 0.07, "Vzz_axis": "towards a neighbouring H", "isotope": "14N", "quadrupole_coupling_size_MHz": 3.42, "highest_NQR_line_MHz": 2.62}, "N4": {"Vzz_1e21_V_per_m2": -7.44, "asymmetry": 0.83, "Vzz_axis": "at 89° to the line to its nearest atom, an H", "isotope": "14N", "quadrupole_coupling_size_MHz": 3.68, "highest_NQR_line_MHz": 3.52}, "N5": {"Vzz_1e21_V_per_m2": 6.5, "asymmetry": 0.18, "Vzz_axis": "towards a neighbouring H", "isotope": "14N", "quadrupole_coupling_size_MHz": 3.21, "highest_NQR_line_MHz": 2.56}, "N6": {"Vzz_1e21_V_per_m2": 7.22, "asymmetry": 0.14, "Vzz_axis": "towards a neighbouring H", "isotope": "14N", "quadrupole_coupling_size_MHz": 3.57, "highest_NQR_line_MHz": 2.81}, "N7": {"Vzz_1e21_V_per_m2": 6.38, "asymmetry": 0.18, "Vzz_axis": "towards a neighbouring H", "isotope": "14N", "quadrupole_coupling_size_MHz": 3.15, "highest_NQR_line_MHz": 2.51}, "N8": {"Vzz_1e21_V_per_m2": 6.73, "asymmetry": 0.1, "Vzz_axis": "towards a neighbouring H", "isotope": "14N", "quadrupole_coupling_size_MHz": 3.33, "highest_NQR_line_MHz": 2.58}, "H1": {"Vzz_1e21_V_per_m2": 3.86, "asymmetry": 0.01, "isotope": "2H", "quadrupole_coupling_size_MHz": 0.267, "highest_NQR_line_MHz": 0.201}, "H2": {"Vzz_1e21_V_per_m2": 3.45, "asymmetry": 0.08, "isotope": "2H", "quadrupole_coupling_size_MHz": 0.238, "highest_NQR_line_MHz": 0.184}, "H3": {"Vzz_1e21_V_per_m2": 3.81, "asymmetry": 0.01, "isotope": "2H", "quadrupole_coupling_size_MHz": 0.264, "highest_NQR_line_MHz": 0.199}, "H4": {"Vzz_1e21_V_per_m2": 3.79, "asymmetry": 0.11, "isotope": "2H", "quadrupole_coupling_size_MHz": 0.262, "highest_NQR_line_MHz": 0.204}, "H5": {"Vzz_1e21_V_per_m2": 3.79, "asymmetry": 0.03, "isotope": "2H", "quadrupole_coupling_size_MHz": 0.262, "highest_NQR_line_MHz": 0.198}, "H6": {"Vzz_1e21_V_per_m2": 3.86, "asymmetry": 0.02, "isotope": "2H", "quadrupole_coupling_size_MHz": 0.267, "highest_NQR_line_MHz": 0.201}, "H7": {"Vzz_1e21_V_per_m2": 3.74, "asymmetry": 0.03, "isotope": "2H", "quadrupole_coupling_size_MHz": 0.259, "highest_NQR_line_MHz": 0.196}, "H8": {"Vzz_1e21_V_per_m2": 3.91, "asymmetry": 0.0, "isotope": "2H", "quadrupole_coupling_size_MHz": 0.27, "highest_NQR_line_MHz": 0.203}, "H9": {"Vzz_1e21_V_per_m2": 3.82, "asymmetry": 0.01, "isotope": "2H", "quadrupole_coupling_size_MHz": 0.264, "highest_NQR_line_MHz": 0.199}}}, "structure": {"cell": {"a": 7.054, "b": 10.162, "c": 7.055, "beta": 91.18}, "sites": [["Li", "2a", 0, 0.0951, 0], ["Li", "2a", 0.0524, 0.3658, 0.5038], ["Li", "2a", 0.0582, 0.1319, 0.5117], ["Li", "2a", 0.0974, 0.4043, 0.0101], ["Li", "2a", 0.3016, 0.1121, 0.7385], ["Li", "2a", 0.3041, 0.3899, 0.7199], ["Li", "2a", 0.3124, 0.3915, 0.2942], ["Li", "2a", 0.5464, 0.3901, 0.0206], ["Li", "2a", 0.5594, 0.1279, 0.496], ["Li", "2a", 0.561, 0.2535, 0.777], ["Li", "2a", 0.5685, 0.3796, 0.5019], ["Li", "2a", 0.5971, 0.0961, 0.0076], ["Li", "2a", 0.8064, 0.1162, 0.2715], ["Li", "2a", 0.8182, 0.115, 0.7308], ["Li", "2a", 0.8489, 0.3576, 0.7597], ["N", "2a", 0.0474, 0.0039, 0.7513], ["N", "2a", 0.0749, 0.494, 0.756], ["N", "2a", 0.3159, 0.2563, 0.5203], ["N", "2a", 0.3178, 0.2614, 0.9742], ["N", "2a", 0.5432, 0.4861, 0.7588], ["N", "2a", 0.57, 0.0141, 0.7499], ["N", "2a", 0.79, 0.233, 0.9763], ["N", "2a", 0.8055, 0.2437, 0.5185], ["H", "2a", 0.1535, 0.0654, 0.2515], ["H", "2a", 0.1881, 0.2377, 0.915], ["H", "2a", 0.3113, 0.2, 0.399], ["H", "2a", 0.3244, 0.1999, 0.0884], ["H", "2a", 0.4535, 0.0469, 0.2451], ["H", "2a", 0.6775, 0.4749, 0.261], ["H", "2a", 0.7926, 0.2948, 0.3928], ["H", "2a", 0.8258, 0.2956, 0.0856], ["H", "2a", 0.9527, 0.451, 0.2483]], "relaxed_in": "r²SCAN", "starting_structure": "a calculated one from the Materials Project"}, "ground_state": {"method": "r²SCAN", "program": "dft", "energy_above_hull_meV_per_atom": 5, "magnetic_order": "none"}, "notes_on_the_results": {"notes": ["By Löwdin's projections, N3's p orbital along the axis of Vzz holds 1.33 electrons, and the two across it 1.76 each on average; N4's p orbital along the axis of Vzz holds 1.83 electrons, and the two across it 1.40 each on average; N6's p orbital along the axis of Vzz holds 1.33 electrons, and the two across it 1.76 each on average. These counts move charge from anions to cations, so they compare only between sites with like neighbours, and to about 0.03 electron. In our tests such counts followed large changes of a gradient, but not always those of about 10%.", "Where the asymmetry is near 1, Vzz's sign and axis say little."]}, "run_times": {"this_property": ["r²SCAN single point with electric field gradients (64 atoms, 72 k-points): 28 s on 16 vCPUs (Intel Xeon).", "r²SCAN single point (64 atoms, 72 k-points): 42 s on 16 vCPUs (Intel Xeon).", "Together these used 19 vCPU-minutes."]}}